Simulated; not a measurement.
{"material": "ZrAl₃ on Ga₂AsP(001)", "family": "metallic compounds on III–V and II–VI semiconductors", "design": {"semiconductor": "Ga2AsP", "face": "(001)", "contact": "ZrAl3"}, "name": "ZrAl₃ on Ga₂AsP(001)", "semiconductor": "Ga2AsP", "semiconductor_face": "(001)", "contact": "ZrAl3", "contact_structure": "relaxed from COD 2100751", "contact_space_group": "I4/mmm", "spin": "none, so any magnetic order is left out", "terminating_element": null, "segregated_element": null, "method": "Periodic cells of alternating semiconductor and contact, each with two interfaces and its own orientation of the contact, which takes the strain. The learned potential PET-MAD chose each cell's endings and arrangement. Our DFT code then relaxed all but the semiconductor's middle in r²SCAN (PAW, 480 eV). A barrier joins r²SCAN's Fermi level to the bulk's HSE06 band edges through the electrostatic potential in that middle, with spin–orbit coupling in the valence edge. It and the interface energy are means of the cell's two interfaces. The interface energy is against the bulk semiconductor and the strained contact, whose strain energy is the learned potential's, at the chemical potentials given, which are in the middle of any range that is left free, and against the pure element for any added atoms. That with no reservoir has each cell at the potentials that favour it least, of those that the two crystals allow with the difference between the two mixed elements held as given. A relaxation has settled once its forces are under 0.12 eV/Å and the next step promises under 0.03 eV, or once they are under 0.35 eV/Å and two steps have gained under 0.03 eV.", "check_against_measurements": {"summary": "This method failed its comparison with measurements on such contacts. Against 47 published barriers of cleanly laid contacts on III–V crystals, nearly all pure metals and two on an antimony-covered face, it was 0.30 eV off (root mean square), and 0.19 eV too low on average. The difference between two contacts on one crystal was 0.22 eV off, which is worse than the 0.17 eV of predicting none, though the difference between two semiconductors under one metal did beat that. These compounds, the ordered alloys and interface energies are unchecked. So these values are this method's, and aren't known to be a real contact's.", "properties": {}}, "notes": ["arsenic's chemical potential is against its layers as r²SCAN relaxed them, which lie much further apart than in grey arsenic", "every interface is clean and at 0 K; the search lets the outer 3 to 4 Å of each crystal mix, which for a reactive metal can take up most or all of the contact, as that may be only 11 Å thick", "the search is short and can miss the lowest arrangement, and the barriers have no image lowering or band bending", "the k-mesh is shifted to leave out the zone's centre, so states at a band's very edge aren't sampled; a negative barrier means that the Fermi level lies in the band, and its size is rough", "VASP supplied the band edges' small steps from the k-mesh to the true extrema, and the spin–orbit shift", "the two mixed elements' chemical potentials differ as the energies of formation of GaAs and GaP do, or as nearly as the contact allows", "Ga₂AsP is an ordered crystal, which stands for the alloy with equal parts"], "caution": "Some of these results are doubtful; see the notes after them.", "electron_barrier_eV": 1.15, "hole_barrier_eV": 0.65, "hse06_band_gap_eV": 1.81, "interface_energy_J_per_m2": 0.88, "interface_energy_with_no_reservoir_J_per_m2": 1.56, "values_are": "means over the cells", "cells_without_a_result": 0, "barrier_standard_error_eV": 0.18, "barrier_standard_error_is": "from these cells' scatter", "chemical_potentials_against_the_elements_eV": {"Ga": -0.44, "As": -0.44, "P": -0.59, "Zr": -1.06, "Al": -0.35}, "cells": [{"contact_face": "(001)", "contact_strains_percent": [-1.7, -1.8], "area_angstrom2": 61.8, "formula": "Al40As20Ga36P20Zr16", "electron_barrier_eV": 1.33, "hole_barrier_eV": 0.48, "interface_energy_J_per_m2": 0.78, "k_mesh": [4, 4, 1], "largest_force_eV_per_angstrom": 0.117, "relaxation_settled": true, "thickest_mixed_layer_angstrom": 0.0, "contact_atoms": 56, "contact_atoms_over_3.6_angstrom_from_the_semiconductors": 40, "structure_from_the_learned_potential": {"lattice_angstrom": [[7.861, 0.0, 0.0], [0.0, 7.861, 0.0], [3.927, -0.015, 42.208]], "species": ["Al", "Al", "Al", "Al", "Al", "Al", "Al", "Al", "Al", "Al", "Al", "Al", "Zr", "Zr", "Zr", "Zr", "P", "P", "P", "P", "Ga", "Ga", "Ga", "Ga", "As", "As", "As", "As", "Ga", "Ga", "Ga", "Ga", "P", "P", "P", "P", "Ga", "Ga", "Ga", "Ga", "As", "As", "As", "As", "Ga", "Ga", "Ga", "Ga", "P", "P", "P", "P", "Ga", "Ga", "Ga", "Ga", "As", "As", "As", "As", "Ga", "Ga", "Ga", "Ga", "P", "P", "P", "P", "Ga", "Ga", "Ga", "Ga", "As", "As", "As", "As", "Ga", "Ga", "Ga", "Ga", "P", "P", "P", "P", "Ga", "Ga", "Ga", "Ga", "As", "As", "As", "As", "Zr", "Zr", "Zr", "Zr", "Al", "Al", "Al", "Al", "Al", "Al", "Al", "Al", "Al", "Al", "Al", "Al", "Al", "Al", "Al", "Al", "Zr", "Zr", "Zr", "Zr", "Al", "Al", "Al", "Al", "Al", "Al", "Al", "Al", "Zr", "Zr", "Zr", "Zr", "Al", "Al", "Al", "Al"], "cartesian_positions_angstrom": [[5.898, 3.935, -16.714], [1.966, 3.935, -16.714], [5.897, 0.004, -16.714], [1.966, 0.004, -16.714], [3.931, 5.9, -16.704], [3.931, 1.968, -16.704], [0.001, 5.899, -16.703], [0.001, 1.968, -16.703], [3.933, 3.934, -14.668], [3.933, 0.004, -14.663], [0.003, 0.004, -14.662], [0.003, 3.934, -14.661], [5.899, 1.971, -14.399], [5.899, 5.901, -14.399], [1.969, 1.971, -14.399], [1.969, 5.901, -14.399], [5.896, 0.005, -12.585], [5.896, 3.936, -12.585], [1.965, 3.936, -12.585], [1.965, 0.005, -12.585], [3.93, 3.926, -11.189], [3.93, 7.857, -11.188], [-0.0, 7.857, -11.188], [-0.0, 3.927, -11.188], [3.93, 5.891, -9.744], [3.93, 1.961, -9.744], [-0.0, 1.961, -9.744], [-0.0, 5.892, -9.744], [5.896, 1.964, -8.312], [5.896, 5.895, -8.312], [1.965, 1.964, -8.312], [1.965, 5.895, -8.312], [5.895, -0.002, -6.953], [5.895, 3.929, -6.953], [1.965, 7.86, -6.953], [1.965, 3.929, -6.953], [0.0, 0.0, -5.61], [7.861, 3.931, -5.61], [3.93, 7.862, -5.61], [3.93, 3.931, -5.61], [0.0, 1.965, -4.171], [0.0, 5.896, -4.171], [3.93, 1.965, -4.171], [3.93, 5.896, -4.171], [5.896, 1.965, -2.731], [5.896, 5.896, -2.731], [1.965, 1.965, -2.731], [1.965, 5.896, -2.731], [5.896, 0.0, -1.39], [5.896, 3.931, -1.39], [1.965, 7.862, -1.39], [1.965, 3.931, -1.39], [0.0, 0.0, -0.048], [7.861, 3.931, -0.048], [3.93, 7.862, -0.048], [3.93, 3.931, -0.048], [0.0, 1.965, 1.39], [0.0, 5.896, 1.39], [3.93, 1.965, 1.39], [3.93, 5.896, 1.39], [5.896, 1.965, 2.83], [5.896, 5.896, 2.83], [1.965, 1.965, 2.83], [1.965, 5.896, 2.83], [5.896, 0.0, 4.172], [5.896, 3.931, 4.172], [1.965, 7.862, 4.172], [1.965, 3.931, 4.172], [0.0, 0.0, 5.513], [7.861, 3.931, 5.513], [3.93, 7.862, 5.513], [3.93, 3.931, 5.513], [-0.001, 1.965, 6.949], [-0.001, 5.896, 6.949], [3.929, 1.965, 6.95], [3.929, 5.896, 6.95], [1.964, 5.896, 8.395], [1.964, 1.966, 8.395], [5.895, 1.966, 8.394], [5.895, 5.896, 8.395], [1.965, 3.93, 9.734], [1.965, 7.861, 9.734], [5.894, 3.93, 9.734], [5.894, 7.861, 9.733], [3.93, 3.932, 11.084], [3.93, 7.862, 11.083], [-0.0, 3.932, 11.083], [-0.0, 7.862, 11.083], [3.924, 5.898, 12.569], [7.855, 1.967, 12.569], [3.924, 1.967, 12.569], [7.855, 5.898, 12.569], [1.962, 5.881, 14.51], [5.893, 1.95, 14.51], [1.962, 1.95, 14.51], [5.893, 5.881, 14.51], [7.857, 7.846, 14.756], [3.927, 7.846, 14.756], [7.857, 3.915, 14.756], [3.927, 3.915, 14.756], [7.854, 5.882, 16.795], [7.854, 1.951, 16.795], [1.96, 7.845, 16.788], [5.89, 7.846, 16.788], [3.923, 5.882, 16.795], [3.923, 1.951, 16.795], [1.96, 3.915, 16.788], [5.89, 3.915, 16.788], [5.891, 1.952, 18.98], [5.891, 5.882, 18.98], [1.96, 1.952, 18.98], [1.96, 5.882, 18.98], [-0.004, 7.848, 19.066], [-0.004, 3.917, 19.066], [3.926, 7.848, 19.066], [3.926, 3.917, 19.066], [3.925, 1.951, 21.148], [3.925, 5.882, 21.148], [-0.005, 1.951, 21.148], [-0.005, 5.882, 21.148], [5.892, 3.916, 21.149], [5.892, 7.847, 21.149], [1.962, 3.916, 21.149], [1.962, 7.847, 21.149], [3.931, 3.916, 23.232], [3.931, 7.847, 23.232], [0.001, 3.916, 23.232], [0.001, 7.847, 23.232], [5.896, 1.951, 23.308], [5.896, 5.882, 23.308], [1.965, 1.951, 23.308], [1.965, 5.882, 23.308]]}, "structure_relaxed_in_r2scan": {"lattice_angstrom": [[7.861, 0.0, 0.0], [0.0, 7.861, 0.0], [3.927, -0.018, 42.164]], "species": ["Al", "Al", "Al", "Al", "Al", "Al", "Al", "Al", "Al", "Al", "Al", "Al", "Zr", "Zr", "Zr", "Zr", "P", "P", "P", "P", "Ga", "Ga", "Ga", "Ga", "As", "As", "As", "As", "Ga", "Ga", "Ga", "Ga", "P", "P", "P", "P", "Ga", "Ga", "Ga", "Ga", "As", "As", "As", "As", "Ga", "Ga", "Ga", "Ga", "P", "P", "P", "P", "Ga", "Ga", "Ga", "Ga", "As", "As", "As", "As", "Ga", "Ga", "Ga", "Ga", "P", "P", "P", "P", "Ga", "Ga", "Ga", "Ga", "As", "As", "As", "As", "Ga", "Ga", "Ga", "Ga", "P", "P", "P", "P", "Ga", "Ga", "Ga", "Ga", "As", "As", "As", "As", "Zr", "Zr", "Zr", "Zr", "Al", "Al", "Al", "Al", "Al", "Al", "Al", "Al", "Al", "Al", "Al", "Al", "Al", "Al", "Al", "Al", "Zr", "Zr", "Zr", "Zr", "Al", "Al", "Al", "Al", "Al", "Al", "Al", "Al", "Zr", "Zr", "Zr", "Zr", "Al", "Al", "Al", "Al"], "cartesian_positions_angstrom": [[5.898, 3.933, -16.679], [1.967, 3.933, -16.679], [5.898, 0.002, -16.679], [1.967, 0.002, -16.679], [3.932, 5.898, -16.715], [3.932, 1.968, -16.715], [0.002, 5.898, -16.715], [0.002, 1.968, -16.715], [3.933, 3.933, -14.688], [3.933, 0.002, -14.688], [0.003, 0.002, -14.687], [0.003, 3.933, -14.688], [5.898, 1.967, -14.352], [5.898, 5.898, -14.352], [1.968, 1.968, -14.352], [1.968, 5.898, -14.352], [5.895, 0.002, -12.581], [5.895, 3.933, -12.581], [1.964, 3.933, -12.581], [1.964, 0.002, -12.581], [3.93, 3.928, -11.2], [3.93, 7.859, -11.2], [-0.0, 7.859, -11.2], [-0.001, 3.928, -11.2], [3.93, 5.894, -9.752], [3.93, 1.963, -9.752], [-0.0, 1.963, -9.752], [-0.0, 5.894, -9.752], [5.895, 1.965, -8.307], [5.895, 5.896, -8.307], [1.965, 1.965, -8.307], [1.965, 5.896, -8.308], [5.895, -0.0, -6.958], [5.896, 3.931, -6.958], [1.965, 7.861, -6.958], [1.965, 3.931, -6.958], [0.0, 0.0, -5.61], [7.861, 3.931, -5.61], [3.93, 7.862, -5.61], [3.93, 3.931, -5.61], [0.0, 1.965, -4.171], [0.0, 5.896, -4.171], [3.93, 1.965, -4.171], [3.93, 5.896, -4.171], [5.896, 1.965, -2.731], [5.896, 5.896, -2.731], [1.965, 1.965, -2.731], [1.965, 5.896, -2.731], [5.896, 0.0, -1.39], [5.896, 3.931, -1.39], [1.965, 7.862, -1.39], [1.965, 3.931, -1.39], [0.0, 0.0, -0.048], [7.861, 3.931, -0.048], [3.93, 7.862, -0.048], [3.93, 3.931, -0.048], [0.0, 1.965, 1.39], [0.0, 5.896, 1.39], [3.93, 1.965, 1.39], [3.93, 5.896, 1.39], [5.896, 1.965, 2.83], [5.896, 5.896, 2.83], [1.965, 1.965, 2.83], [1.965, 5.896, 2.83], [5.896, 0.0, 4.172], [5.896, 3.931, 4.172], [1.965, 7.862, 4.172], [1.965, 3.931, 4.172], [0.0, 0.0, 5.513], [7.861, 3.931, 5.513], [3.93, 7.862, 5.513], [3.93, 3.931, 5.513], [0.0, 1.966, 6.954], [0.0, 5.897, 6.954], [3.93, 1.966, 6.954], [3.93, 5.897, 6.954], [1.965, 5.899, 8.4], [1.965, 1.968, 8.4], [5.896, 1.968, 8.4], [5.896, 5.899, 8.4], [1.966, 3.934, 9.742], [1.966, 7.865, 9.742], [5.896, 3.934, 9.742], [5.896, 7.865, 9.742], [3.931, 3.935, 11.085], [3.931, 7.866, 11.085], [0.0, 3.935, 11.085], [0.0, 7.866, 11.085], [3.929, 5.903, 12.57], [7.859, 1.972, 12.57], [3.929, 1.972, 12.57], [7.859, 5.902, 12.57], [1.963, 5.877, 14.477], [5.894, 1.946, 14.477], [1.963, 1.946, 14.477], [5.894, 5.877, 14.477], [7.859, 7.841, 14.816], [3.928, 7.841, 14.816], [7.859, 3.911, 14.816], [3.928, 3.911, 14.816], [7.859, 5.879, 16.791], [7.859, 1.948, 16.791], [1.963, 7.844, 16.836], [5.894, 7.844, 16.836], [3.928, 5.879, 16.791], [3.928, 1.948, 16.791], [1.963, 3.914, 16.836], [5.894, 3.914, 16.836], [5.894, 1.95, 18.971], [5.894, 5.881, 18.971], [1.964, 1.95, 18.971], [1.964, 5.881, 18.971], [-0.001, 7.846, 19.057], [-0.001, 3.916, 19.057], [3.929, 7.846, 19.057], [3.929, 3.916, 19.057], [3.928, 1.95, 21.148], [3.928, 5.881, 21.148], [-0.002, 1.95, 21.148], [-0.002, 5.881, 21.148], [5.894, 3.916, 21.137], [5.894, 7.846, 21.137], [1.964, 3.916, 21.137], [1.964, 7.846, 21.137], [3.929, 3.916, 23.224], [3.929, 7.847, 23.224], [-0.002, 3.916, 23.224], [-0.002, 7.847, 23.224], [5.894, 1.951, 23.305], [5.894, 5.882, 23.305], [1.964, 1.951, 23.305], [1.964, 5.882, 23.305]]}}, {"contact_face": "(001)", "contact_strains_percent": [-1.7, -1.8], "area_angstrom2": 77.2, "formula": "Al46As24Ga45P24Zr21", "electron_barrier_eV": 0.98, "hole_barrier_eV": 0.83, "interface_energy_J_per_m2": 0.98, "rough_electron_barriers_at_the_semiconductors_upper_and_lower_faces_from_the_field_in_its_middle_eV": [0.72, 1.23], "k_mesh": [4, 4, 1], "largest_force_eV_per_angstrom": 0.038, "relaxation_settled": true, "thickest_mixed_layer_angstrom": 2.3, "contact_atoms": 67, "contact_atoms_over_3.6_angstrom_from_the_semiconductors": 37, "structure_from_the_learned_potential": {"lattice_angstrom": [[-7.861, 3.931, 0.0], [-3.93, -7.861, 0.0], [-2.154, 2.622, 40.981]], "species": ["Al", "Al", "Al", "Al", "Al", "Al", "Al", "Al", "Al", "Al", "Al", "Al", "P", "Zr", "Zr", "Zr", "Zr", "Zr", "P", "P", "P", "Ga", "Ga", "Ga", "Ga", "Ga", "As", "As", "As", "As", "As", "Ga", "Ga", "Ga", "Ga", "Ga", "P", "P", "P", "P", "P", "Ga", "Ga", "Ga", "Ga", "Ga", "As", "As", "As", "As", "As", "Ga", "Ga", "Ga", "Ga", "Ga", "P", "P", "P", "P", "P", "Ga", "Ga", "Ga", "Ga", "Ga", "As", "As", "As", "As", "As", "Ga", "Ga", "Ga", "Ga", "Ga", "P", "P", "P", "P", "P", "Ga", "Ga", "Ga", "Ga", "Ga", "As", "As", "As", "As", "As", "Ga", "Ga", "Ga", "Ga", "Ga", "P", "P", "P", "P", "P", "Ga", "Ga", "Ga", "Ga", "Zr", "Ga", "As", "As", "As", "As", "Zr", "Zr", "Zr", "Zr", "Zr", "Al", "Al", "Al", "Al", "Al", "Al", "Al", "Al", "Al", "Al", "Al", "Al", "Al", "Al", "Al", "Al", "Al", "Al", "Al", "Zr", "Zr", "Zr", "Zr", "Zr", "Al", "Al", "Al", "Al", "Al", "Al", "Al", "Al", "Al", "Al", "Zr", "Zr", "Zr", "Zr", "Zr", "Al", "Al", "Al", "Al", "Al"], "cartesian_positions_angstrom": [[-9.37, -0.87, -15.945], [-4.675, -7.142, -16.005], [-6.164, 1.491, -16.007], [-3.463, 1.098, -15.997], [-7.038, -4.037, -15.95], [-3.888, -1.632, -15.935], [-4.278, -4.409, -15.943], [-1.092, -2.025, -15.917], [-6.629, -1.276, -15.914], [-9.798, -3.63, -15.872], [-2.678, -3.249, -13.925], [-8.279, -2.426, -13.836], [-5.958, -5.645, -13.66], [-2.294, -0.342, -13.658], [-5.501, -2.966, -13.631], [-8.565, -5.373, -13.64], [-7.474, 0.489, -13.628], [-3.413, -6.125, -13.554], [-7.402, 3.1, -13.233], [-4.944, -0.185, -13.112], [-9.397, -0.777, -12.414], [-7.205, -3.736, -11.428], [-4.359, -3.841, -11.24], [-0.773, -0.14, -11.157], [-3.53, -0.054, -11.053], [-7.732, -0.039, -10.857], [-7.825, -5.776, -9.941], [-3.999, -5.925, -9.925], [-3.905, -2.001, -9.658], [-7.779, -2.087, -9.658], [-7.926, 2.015, -9.633], [-5.91, -5.873, -8.375], [-9.876, -2.007, -8.394], [-5.834, 2.034, -8.373], [-5.856, -1.961, -8.209], [-1.993, -2.007, -8.18], [-9.83, -3.919, -6.971], [-1.978, -4.005, -6.951], [-5.884, -3.957, -6.941], [-5.879, 0.06, -6.975], [-1.976, 0.03, -6.959], [-7.861, -3.931, -5.61], [-7.861, 0.0, -5.61], [-3.93, -3.931, -5.61], [-3.93, 0.0, -5.61], [0.0, 0.0, -5.61], [-7.861, -1.965, -4.171], [-7.861, 1.965, -4.171], [-3.93, -1.965, -4.171], [-3.93, 1.965, -4.171], [-3.93, -5.896, -4.171], [-9.826, -1.965, -2.731], [-1.965, -1.965, -2.731], [-5.896, -1.965, -2.731], [-5.896, 1.965, -2.731], [-5.896, -5.896, -2.731], [-9.826, -3.931, -1.39], [-1.965, -3.931, -1.39], [-5.896, -3.931, -1.39], [-5.896, 0.0, -1.39], [-1.965, 0.0, -1.39], [-7.861, -3.931, -0.048], [-7.861, 0.0, -0.048], [-3.93, -3.931, -0.048], [-3.93, 0.0, -0.048], [0.0, 0.0, -0.048], [-7.861, -1.965, 1.39], [-7.861, 1.965, 1.39], [-3.93, -1.965, 1.39], [-3.93, 1.965, 1.39], [-3.93, -5.896, 1.39], [-9.826, -1.965, 2.83], [-1.965, -1.965, 2.83], [-5.896, -1.965, 2.83], [-5.896, 1.965, 2.83], [-5.896, -5.896, 2.83], [-9.826, -3.931, 4.172], [-1.965, -3.931, 4.172], [-5.896, -3.931, 4.172], [-5.896, 0.0, 4.172], [-1.965, 0.0, 4.172], [-7.861, -3.931, 5.513], [-7.861, 0.0, 5.513], [-3.93, -3.931, 5.513], [-3.93, 0.0, 5.513], [0.0, 0.0, 5.513], [-7.825, -1.965, 6.934], [-7.97, 1.954, 6.964], [-3.891, -1.963, 6.981], [-3.924, 1.961, 6.951], [-3.893, -5.886, 6.964], [-5.964, 2.008, 8.269], [-5.866, -2.003, 8.354], [-9.748, -1.92, 8.38], [-5.87, -5.959, 8.379], [-2.012, -1.921, 8.549], [-9.845, -3.936, 9.602], [-5.902, 0.058, 9.712], [-2.017, -3.946, 9.818], [-1.983, 0.096, 9.903], [-5.852, -4.049, 9.856], [-8.004, -4.648, 10.929], [-3.826, -7.364, 11.072], [-7.974, 0.154, 11.201], [-3.93, 0.549, 11.361], [-6.016, -1.88, 11.361], [-3.774, -4.618, 11.435], [-3.542, -2.08, 12.195], [-7.224, 2.339, 12.424], [-8.294, -2.781, 12.549], [-5.714, -6.115, 13.704], [-4.475, 2.18, 13.805], [-10.859, -2.548, 13.856], [-7.614, -0.248, 13.986], [-1.964, -0.912, 14.014], [-5.336, -3.484, 14.043], [-4.856, -0.628, 13.978], [-2.514, -3.736, 14.174], [-7.186, 2.564, 14.809], [-8.014, -3.012, 14.927], [-3.665, -2.164, 16.232], [-3.288, 0.536, 16.24], [-4.062, -4.897, 16.287], [-5.963, 0.885, 16.299], [-6.318, -1.75, 16.33], [-8.836, 1.338, 16.339], [-9.243, -1.306, 16.343], [-0.585, 0.288, 16.362], [-6.751, -4.68, 16.372], [-9.601, -4.156, 16.483], [-7.597, -0.216, 18.531], [-10.753, -2.558, 18.565], [-2.104, -0.996, 18.519], [-5.234, -3.363, 18.523], [-4.452, 2.127, 18.55], [-7.988, -2.969, 18.579], [-7.209, 2.536, 18.592], [-2.489, -3.742, 18.58], [-5.638, -6.113, 18.587], [-4.843, -0.615, 18.567], [-6.031, 0.958, 20.674], [-9.167, -1.391, 20.672], [-0.53, 0.177, 20.68], [-3.671, -2.18, 20.679], [-6.81, -4.539, 20.676], [-8.783, 1.357, 20.677], [-4.06, -4.926, 20.683], [-3.277, 0.565, 20.681], [-6.416, -1.789, 20.668], [-9.562, -4.146, 20.672], [-7.206, 2.526, 22.739], [-2.493, -3.75, 22.764], [-5.624, -6.111, 22.765], [-4.846, -0.607, 22.758], [-7.986, -2.961, 22.742], [-7.602, -0.216, 22.86], [-10.737, -2.573, 22.842], [-2.096, -1.002, 22.873], [-5.238, -3.358, 22.852], [-4.453, 2.144, 22.842]]}, "structure_relaxed_in_r2scan": {"lattice_angstrom": [[-7.861, 3.931, 0.0], [-3.93, -7.861, 0.0], [-2.139, 2.645, 40.916]], "species": ["Al", "Al", "Al", "Al", "Al", "Al", "Al", "Al", "Al", "Al", "Al", "Al", "P", "Zr", "Zr", "Zr", "Zr", "Zr", "P", "P", "P", "Ga", "Ga", "Ga", "Ga", "Ga", "As", "As", "As", "As", "As", "Ga", "Ga", "Ga", "Ga", "Ga", "P", "P", "P", "P", "P", "Ga", "Ga", "Ga", "Ga", "Ga", "As", "As", "As", "As", "As", "Ga", "Ga", "Ga", "Ga", "Ga", "P", "P", "P", "P", "P", "Ga", "Ga", "Ga", "Ga", "Ga", "As", "As", "As", "As", "As", "Ga", "Ga", "Ga", "Ga", "Ga", "P", "P", "P", "P", "P", "Ga", "Ga", "Ga", "Ga", "Ga", "As", "As", "As", "As", "As", "Ga", "Ga", "Ga", "Ga", "Ga", "P", "P", "P", "P", "P", "Ga", "Ga", "Ga", "Ga", "Zr", "Ga", "As", "As", "As", "As", "Zr", "Zr", "Zr", "Zr", "Zr", "Al", "Al", "Al", "Al", "Al", "Al", "Al", "Al", "Al", "Al", "Al", "Al", "Al", "Al", "Al", "Al", "Al", "Al", "Al", "Zr", "Zr", "Zr", "Zr", "Zr", "Al", "Al", "Al", "Al", "Al", "Al", "Al", "Al", "Al", "Al", "Zr", "Zr", "Zr", "Zr", "Zr", "Al", "Al", "Al", "Al", "Al"], "cartesian_positions_angstrom": [[-9.386, -0.89, -15.95], [-4.673, -7.154, -16.025], [-6.193, 1.481, -16.008], [-3.468, 1.085, -16.006], [-7.045, -4.064, -15.963], [-3.891, -1.67, -15.934], [-4.278, -4.433, -15.95], [-1.132, -2.065, -15.943], [-6.639, -1.318, -15.917], [-9.782, -3.632, -15.889], [-2.656, -3.293, -13.845], [-8.308, -2.428, -13.773], [-5.965, -5.663, -13.605], [-2.284, -0.346, -13.649], [-5.516, -3.039, -13.64], [-8.573, -5.394, -13.628], [-7.479, 0.45, -13.649], [-3.418, -6.136, -13.581], [-7.418, 3.073, -13.185], [-4.934, -0.196, -13.13], [-9.406, -0.827, -12.306], [-7.218, -3.712, -11.383], [-4.397, -3.846, -11.222], [-0.754, -0.138, -11.132], [-3.486, -0.051, -11.049], [-7.626, 0.014, -10.913], [-7.836, -5.764, -9.931], [-3.994, -5.914, -9.898], [-3.901, -1.998, -9.654], [-7.773, -2.03, -9.657], [-7.928, 2.017, -9.603], [-5.912, -5.87, -8.354], [-9.864, -1.991, -8.387], [-5.843, 2.042, -8.358], [-5.853, -1.958, -8.204], [-1.991, -2.009, -8.168], [-9.824, -3.908, -6.963], [-1.978, -4.0, -6.936], [-5.885, -3.951, -6.928], [-5.878, 0.06, -6.964], [-1.98, 0.029, -6.949], [-7.861, -3.931, -5.61], [-7.861, 0.0, -5.61], [-3.93, -3.931, -5.61], [-3.93, 0.0, -5.61], [0.0, 0.0, -5.61], [-7.861, -1.965, -4.171], [-7.861, 1.965, -4.171], [-3.93, -1.965, -4.171], [-3.93, 1.965, -4.171], [-3.93, -5.896, -4.171], [-9.826, -1.965, -2.731], [-1.965, -1.965, -2.731], [-5.896, -1.965, -2.731], [-5.896, 1.965, -2.731], [-5.896, -5.896, -2.731], [-9.826, -3.931, -1.39], [-1.965, -3.931, -1.39], [-5.896, -3.931, -1.39], [-5.896, 0.0, -1.39], [-1.965, 0.0, -1.39], [-7.861, -3.931, -0.048], [-7.861, 0.0, -0.048], [-3.93, -3.931, -0.048], [-3.93, 0.0, -0.048], [0.0, 0.0, -0.048], [-7.861, -1.965, 1.39], [-7.861, 1.965, 1.39], [-3.93, -1.965, 1.39], [-3.93, 1.965, 1.39], [-3.93, -5.896, 1.39], [-9.826, -1.965, 2.83], [-1.965, -1.965, 2.83], [-5.896, -1.965, 2.83], [-5.896, 1.965, 2.83], [-5.896, -5.896, 2.83], [-9.826, -3.931, 4.172], [-1.965, -3.931, 4.172], [-5.896, -3.931, 4.172], [-5.896, 0.0, 4.172], [-1.965, 0.0, 4.172], [-7.861, -3.931, 5.513], [-7.861, 0.0, 5.513], [-3.93, -3.931, 5.513], [-3.93, 0.0, 5.513], [0.0, 0.0, 5.513], [-7.83, -1.964, 6.934], [-7.979, 1.954, 6.97], [-3.89, -1.966, 6.978], [-3.932, 1.961, 6.946], [-3.892, -5.888, 6.963], [-5.973, 1.99, 8.28], [-5.867, -2.017, 8.348], [-9.749, -1.92, 8.392], [-5.88, -5.955, 8.367], [-2.027, -1.932, 8.576], [-9.837, -3.943, 9.601], [-5.937, 0.03, 9.7], [-2.031, -3.964, 9.851], [-2.007, 0.103, 9.892], [-5.85, -4.036, 9.846], [-7.975, -4.631, 10.915], [-3.844, -7.354, 11.014], [-7.984, 0.164, 11.225], [-3.949, 0.553, 11.384], [-5.991, -1.852, 11.396], [-3.842, -4.651, 11.433], [-3.521, -2.07, 12.182], [-7.278, 2.343, 12.403], [-8.297, -2.752, 12.519], [-5.707, -6.102, 13.684], [-4.458, 2.211, 13.824], [-10.842, -2.58, 13.856], [-7.588, -0.253, 14.002], [-1.959, -0.9, 14.029], [-5.309, -3.47, 14.044], [-4.82, -0.612, 13.972], [-2.495, -3.751, 14.178], [-7.18, 2.56, 14.804], [-8.001, -3.003, 14.901], [-3.653, -2.157, 16.254], [-3.261, 0.547, 16.259], [-4.056, -4.9, 16.294], [-5.941, 0.899, 16.315], [-6.321, -1.742, 16.331], [-8.814, 1.34, 16.351], [-9.224, -1.324, 16.371], [-0.549, 0.273, 16.387], [-6.763, -4.651, 16.399], [-9.579, -4.156, 16.497], [-7.584, -0.21, 18.489], [-10.744, -2.555, 18.528], [-2.095, -0.993, 18.487], [-5.223, -3.351, 18.486], [-4.439, 2.133, 18.522], [-7.982, -2.961, 18.577], [-7.197, 2.542, 18.579], [-2.477, -3.74, 18.574], [-5.626, -6.104, 18.567], [-4.833, -0.606, 18.568], [-6.016, 0.975, 20.648], [-9.163, -1.393, 20.647], [-0.521, 0.182, 20.66], [-3.659, -2.174, 20.652], [-6.802, -4.538, 20.647], [-8.777, 1.364, 20.658], [-4.057, -4.922, 20.66], [-3.268, 0.572, 20.66], [-6.402, -1.783, 20.647], [-9.556, -4.143, 20.651], [-7.197, 2.534, 22.708], [-2.482, -3.747, 22.712], [-5.627, -6.104, 22.727], [-4.846, -0.602, 22.705], [-7.981, -2.961, 22.69], [-7.596, -0.208, 22.837], [-10.734, -2.568, 22.799], [-2.092, -0.998, 22.842], [-5.225, -3.355, 22.826], [-4.449, 2.143, 22.811]]}}], "notes_on_the_results": {"notes": ["in cell 1 the two interfaces together are rich in the semiconductor's anions, as the search could choose among a face's endings and add atoms; a real contact with fewer to draw on could have another barrier", "in 1 of its 2 cells the two crystals have mixed, so the interface isn't abrupt: the barrier there is that of the mixed layer found, and not of the contact's own crystal and face, and the interface energy includes the heat of that reaction, as far as this thin cell and short search let it go", "the search could add or remove atoms at the chemical potentials given, as if from a reservoir, and the interface energy includes what that gained; had the two crystals been their only source, with pure elements left over or the alloy's proportions shifted, the same cells would give 1.56 J/m², or less if those elements reacted in turn", "along (001) this ordered alloy is a stack of pure planes, and the search tried only three of each face's four endings, so which parent compound's layer meets the contact, and a surplus of up to a plane, may come from that limit or from only a slight preference"]}, "run_times": ["structure search with the learned potential PET-MAD, 2 runs (132 to 160 atoms): 851 to 865 s each on 16 vCPUs (AMD EPYC).", "r²SCAN relaxation in our DFT code, 2 runs (132 to 160 atoms): 108 to 254 s each on 16 vCPUs (AMD EPYC, Intel Xeon).", "r²SCAN single point in our DFT code (132 atoms): 869 s on 16 vCPUs (Intel Xeon).", "r²SCAN single point in our DFT code (160 atoms): 261 s on 16 vCPUs (AMD EPYC)."]}